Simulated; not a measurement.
{"formula": "CeCrGe3", "space_group": "P6_3/mmc", "property": "plasma frequency and Fermi velocity", "method": {"name": "r²SCAN", "program": "The DFT code and BoltzTraP2 26.3.1", "known_error": "In our tests on 28 metals, its plasma frequencies missed the measured ones by 13% in the median and were mostly too high, most of all in the magnets Fe and FeSn, at 1.7 and 2.6 times the measured."}, "notes": ["BoltzTraP2 interpolated the bands from 1258 irreducible k-points. The sums over the Fermi surface are at 300 K, without spin–orbit coupling. The plasma frequency is Drude's, unscreened. All electrons are taken to have one mean free path λ, which isn't calculated. Correlations that make electrons heavier are left out.", "These are the figures of the magnetic order that is given, and can change much with that order.", "Where Ce's 4f states lie at the Fermi level, their correlation can make the real velocity and plasma frequency far lower.", "The remaining notes are on the crystal's structure and ground state.", "r²SCAN leaves the 4f electron of trivalent Ce at the Fermi level, which can make an insulator a metal. A partly filled 4f shell has several states in r²SCAN, and a calculation can end in one that is up to 0.1 eV per atom above the lowest.", "r²SCAN can give a metal moments that are too large, or that the real one lacks, and can choose the wrong order."], "caution": "The crystal's structure or ground state is in some doubt; see the notes after the results.", "values": {"plasma_frequency_eV": 1.76, "rms_fermi_velocity_1e5_m_per_s": 2.69, "resistivity_times_mean_free_path_1e-16_ohm_m2": 46.0, "lowest_plasma_frequency_eV": 1.14, "highest_plasma_frequency_eV": 2.0, "resistivity_times_mean_free_path_along_best_axis_1e-16_ohm_m2": 36.6, "resistivity_times_mean_free_path_along_worst_axis_1e-16_ohm_m2": 94.9}, "structure": {"cell": {"a": 6.151, "c": 5.874}, "sites": [["Ce", "2c", "1/3", "2/3", 0.25], ["Cr", "2a", 0, 0, 0], ["Ge", "6h", 0.8047, 0.6094, 0.25]], "relaxed_in": "r²SCAN", "starting_structure": "a measured one from the Crystallography Open Database"}, "ground_state": {"method": "r²SCAN", "program": "dft", "energy_above_hull_meV_per_atom": 0, "magnetic_order": "antiferromagnetic"}, "notes_on_the_results": {"notes": ["The plasma frequency is 2.00 eV in the ab plane and 1.14 along c, with a root mean square of 1.76. On their own k-mesh, these sums have 0.32 states per eV and atom at the Fermi level.", "The resistivity times λ is 36.6 × 10⁻¹⁶ Ω m² in the ab plane and 94.9 along c, with a harmonic mean of 46.0.", "The remaining notes are on the crystal's structure and ground state.", "In its magnetic order, a distortion shifts atoms by up to 0.03 Å, which is averaged out in the structure that is given."]}, "run_times": {"this_property": ["r²SCAN single point with band energies, 11 runs (20 atoms, 288 k-points, spin-polarised): from 2.0 min (bands at 31 k-points) to 9.6 min (bands at 320 k-points) on 16 vCPUs (AMD EPYC), summing to 76 min.", "BoltzTraP2, band interpolation and Boltzmann transport, 5 runs (20 atoms, 24 bands): from 5 s (31 irreducible k-points) to 19 s (1,258 irreducible k-points) on 4 vCPUs (AMD EPYC), summing to 44 s.", "Together these used 20 vCPU-hours."]}}